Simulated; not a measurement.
{"film": "organosilicate glass (SiCOH) with two methyl groups to three Si", "gas": "Kr", "method": "Plane-wave PAW DFT in VASP 6.6.1, at Γ, in fixed periodic cells with one neutral molecule or atom of the gas. The learned potential PET-MAD-S 1.6, with D3, proposed the sites and paths, and chose the optimiser's steps. Any structure here was then relaxed on r²SCAN+rVV10's own forces, with a cutoff of 400 eV and VASP's standard PAW datasets for most non-metals. Those settings also gave the vibrations, and leave multiple bonds such as N₂'s about 1% too long. Energies are single points at those structures, with more accurate datasets and a cutoff of 600 eV, in r²SCAN+rVV10, rev-vdW-DF2, PBE0-D3(BJ) and r²SCAN. The last lacks long-range dispersion, and any of them may prefer another site or path than the first's. Spin is assumed to be absent. Energies have no zero-point or thermal term, unless they say so.", "cells": "The film is modelled by 5 periodic cells, with no surface, which were chosen from 12 for a low energy and a wide gap. Each was built from chosen groups, with no dangling bond, by Wooten, Winer and Weaire's bond switching on our own rough springs, at a chosen 1.45 g/cm³, so its chemistry is assumed, and a deposited film has more defects. The learned potential PET-MAD-S 1.6 then relaxed each, with or without a brief anneal, and kept whichever of 50 or more local disturbances lowered it, and r²SCAN+rVV10 relaxed it to zero stress. This case tried 5 of them, with their atoms relaxed again in VASP.", "check_against_measurements": "This case has no verdict of its own. r²SCAN+rVV10's medians, with zero-point energy, were compared with measurements by marks that were set beforehand. Plain, melt-quenched amorphous SiO₂ passes, against silica glass. For He, Ne, H₂, O₂, Ar and N₂ the barriers to diffusion are off by 0.11 eV (14%) on average, and the permeabilities, at 200 to 1,000 °C, by a factor of 5. With Kr too, the permeabilities' activation energies are off by 0.16 eV (19%). Ar's barriers are too high, and O₂'s and N₂'s too low. SiO₂ of ordinary density that was built by bond switching is too open: its permeabilities are about 30 times too high, and their activation energies just miss their mark of 25%. A looser set of four barriers to diffusion, whose real films may differ from these cells, is off by 44%, and misses its mark of 35%. He's in amorphous ZrSiO₄ is within 1%, and water's is too low by under 10% in SiO₂ and by about a quarter in porous SiCOH, but H₂'s in hydrogenated carbon is six times too high. Against membranes that probably have pores or defects, with no mark, the activation energies of He and H₂ in SiC:H are six to eight times too high, and in the most methylated SiCOH, He's is about 20% too high and CO₂'s a third of the measured one. So a deposited film may pass a gas far more easily than these cells do.", "known_errors": "These are of the barrier to permeation in r²SCAN+rVV10, with percentages of the values' mean size. A case's cells scatter by 0.42 eV (37%) on average, as a standard deviation, so a median of five is itself rough. In cells of 22 films, nearly all of light elements, eight k-points or single points in a second code (our DFT code) each moved it by under 0.01 eV (under 1%) on average. Relaxing at the final settings moved it by 0.02 eV (1%), mostly through one cell that fell by a fifth. In the learned potential, eight copies of the cell with one molecule lowered it by 0.04 eV (3%) on average, and by up to 0.12 eV, in the 20 that converged. A harder search from another seed gave the same value, to 0.03 eV, in 24 of 28 cells, a lower one in two, a higher one in one, and no path in one. ", "film_alone": {"atoms_in_a_cell": {"Si": 27, "C": 18, "O": 45, "H": 54}, "density_g_per_cm3": 1.61, "median_gap_at_Γ_eV": {"r²SCAN+rVV10": 6.12, "rev-vdW-DF2": 5.34, "PBE0-D3(BJ)": 7.88, "r²SCAN": 6.26}}, "definitions": "A cell's path is the lowest that was found on which the gas can go on without end, in any one direction, through the periodic film. A window is a narrow place between two voids, and a top is a maximum of the energy along a path. The barrier to permeation is the highest top's energy minus the free gas's, and is negative where the whole path lies below that. The barrier to diffusion is that top's energy minus the cell's lowest site's, for a gas that has come to equilibrium among the sites. The gas has to stay whole, with no new covalent bond, though it may bind to a metal's ion, and H₂O, NH₃, HF and H₂ to any cation. Nothing here includes pinholes, cracks, grain boundaries, pores wider than a cell or transport after a reaction, any of which can carry far more in a real film. The potential searched the windows, dropping any hop in which the gas reacts, and it alone shows that a path joins up. DFT converged those of its tops that could be the highest, and their rivals, and then relaxed to both sides of the highest. A ring is a loop of the film's bonds at that top. The gas is followed in straight lines from the top to the minima on both sides, and may cross the smallest ring well before or after the top, which counts only if that ring is still whole. A larger ring is also named if one was found around the gas at the top. A top's lowest vibration is taken for the one along the path, and is left out. The gas's vibrations are harmonic, with the film held. One whose force constant is negative or under 0.05 eV/Å² is listed as soft, and is raised to that wherever it's used. The film's strain energy is that of its atoms as they stand, with the gas taken away, minus the relaxed film's. Two of the film's atoms count as bonded up to 0.33 Å beyond their covalent radii's sum, but not a metal to a metal, Si or Ge, nor two cations that only share an edge. A bond is listed as broken or made only if their distance also changes by more than 0.5 Å.", "cells_with_a_value": 5, "doubts": ["Some of these results are doubtful; see the notes after them."], "median_barrier_to_permeation_eV": {"r²SCAN+rVV10": 0.25, "rev-vdW-DF2": 0.35, "PBE0-D3(BJ)": 0.27, "r²SCAN": 0.47}, "methods_with_dispersion_agree_on_that": {"on_the_sign": true, "spread_eV": 0.1, "as_a_percent_of_r²SCAN+rVV10's": 40}, "median_barrier_to_diffusion_eV": {"r²SCAN+rVV10": 0.5, "rev-vdW-DF2": 0.56, "PBE0-D3(BJ)": 0.52, "r²SCAN": 0.52}, "r²SCAN+rVV10's_medians_with_the_gas's_zero-point_energy_eV": {"permeation": 0.26, "diffusion": 0.5}, "rough_permeability": {"about": "By transition-state theory at each cell's highest top alone: (kT/h) × (q_top/q_gas) × exp(−E/kT) × L²/(3V) ÷ RT. E is the barrier to permeation with no zero-point energy, L the path's repeat and V the cell's volume. q_top is the partition function of the gas's vibrations there, less the lowest, and q_gas the free ideal gas's in a unit volume, both from the bottoms of their wells. Every method takes r²SCAN+rVV10's vibrations. For a dilute gas, the flux through a film is this times the difference in pressure, divided by the thickness. It leaves out other paths and tops, tunnelling, the film's own motion and any change in the film on heating. It's therefore uncertain by a power of ten at best, and by many where the barrier is high, the film is cold or the cells differ.", "median_log10_of_mol_per_m_s_Pa": {"25 °C": {"r²SCAN+rVV10": -18.5, "rev-vdW-DF2": -20.1, "PBE0-D3(BJ)": -18.8, "r²SCAN": -22.2}, "200 °C": {"r²SCAN+rVV10": -16.8, "rev-vdW-DF2": -17.8, "PBE0-D3(BJ)": -17.0, "r²SCAN": -19.1}, "400 °C": {"r²SCAN+rVV10": -15.9, "rev-vdW-DF2": -16.6, "PBE0-D3(BJ)": -16.1, "r²SCAN": -17.6}}, "r²SCAN+rVV10's_in_each_cell": {"25 °C": [-26.2, -17.4, -18.5, -14.9, -19.9], "200 °C": [-21.7, -16.1, -16.8, -14.5, -17.5], "400 °C": [-19.4, -15.3, -15.9, -14.3, -16.3]}}, "by_cell": {"cell 1": {"search": "The potential tried 74 windows and relaxed 38 hops among 50 sites, in 25,449 force calls. The path repeats after 12.1 Å. DFT was run at 1 of its 4 tops, and at 4 of rival paths.", "highest_top": {"energy_above_the_free_gas_eV": {"r²SCAN+rVV10": 0.71, "rev-vdW-DF2": 0.72, "PBE0-D3(BJ)": 0.71, "r²SCAN": 0.96}, "r²SCAN+rVV10": {"it_is": "a converged saddle", "zero-point_energy_above_the_free_gas's_eV": 0.01, "gas's_wavenumbers_per_cm": [70, 100], "nearest_contacts_Å": "Kr···H 2.74, Kr···H 2.75, Kr···H 2.76, Kr···H 2.79, Kr···H 2.85, Kr···H 3.00", "gas's_Bader_charge": 0.01, "from_its_centre_to_the_untouched_film's_nearest_atom_Å": 1.54, "film's_largest_move_Å": "H 1.67", "film's_strain_energy_eV": 0.68, "film's_bonds_changed": "none", "film's_atoms_within_4_Å_of_that_centre": "H -0.12 -2.62 -0.77; H 0.43 2.46 -1.16; H 2.55 -1.04 0.11; H 0.43 2.69 0.61; H -2.64 0.93 0.53; H -2.73 -0.79 0.96; H 1.72 -2.19 1.16; H -1.86 -2.30 -0.87; C 0.25 3.17 -0.35; C -1.11 -3.05 -0.61; C -3.11 0.21 1.20; C 2.70 -1.81 0.87; O -1.25 -2.44 2.17; H 3.26 1.23 1.13; H 3.16 -1.34 1.73; H 0.09 0.25 -3.90"}}, "barrier_to_diffusion_eV": {"r²SCAN+rVV10": 0.86, "rev-vdW-DF2": 0.82, "PBE0-D3(BJ)": 0.84, "r²SCAN": 0.88}, "the_step_across_that_top_in_r²SCAN+rVV10": {"gas's_move_Å": 8.3, "film's_largest_move_Å": 2.1, "smallest_ring_found_that_the_gas_passes_through": "our search found none, but can miss a large one", "top_above_the_minima_on_its_two_sides,_at_the_relaxations'_settings_eV": [0.91, 0.83]}}, "cell 2": {"search": "The potential tried 71 windows and relaxed 18 hops among 34 sites, in 9,905 force calls. The path repeats after 17.4 Å. DFT was run at 3 of its 7 tops, and at 0 of rival paths.", "highest_top": {"energy_above_the_free_gas_eV": {"r²SCAN+rVV10": 0.2, "rev-vdW-DF2": 0.26, "PBE0-D3(BJ)": 0.22, "r²SCAN": 0.44}, "r²SCAN+rVV10": {"it_is": "a converged saddle", "zero-point_energy_above_the_free_gas's_eV": 0.01, "gas's_wavenumbers_per_cm": [70, 110], "nearest_contacts_Å": "Kr···H 2.77, Kr···H 2.94, Kr···O 2.99, Kr···H 3.01, Kr···H 3.05, Kr···O 3.06", "gas's_Bader_charge": 0.01, "from_its_centre_to_the_untouched_film's_nearest_atom_Å": 2.53, "film's_largest_move_Å": "H 0.86", "film's_strain_energy_eV": 0.18, "film's_bonds_changed": "none", "film's_atoms_within_4_Å_of_that_centre": "H 2.35 0.67 1.30; H -0.13 2.60 -1.36; O -2.18 -0.59 -1.96; H -0.74 -0.37 2.89; H 2.81 -0.94 0.71; O -0.37 -2.55 -1.66; O -0.34 2.56 1.68; H 0.96 0.13 2.96; C 3.14 0.09 0.81; H 3.24 0.50 -0.20; C -0.03 0.30 3.39; H -2.67 2.09 -0.58; Si -1.64 -2.01 -2.50; C -0.24 3.62 -0.98; O 1.69 -3.39 -0.27; Si 0.33 3.71 0.76; Si 1.11 -3.23 -1.78; Si -0.48 2.06 3.24"}}, "barrier_to_diffusion_eV": {"r²SCAN+rVV10": 0.47, "rev-vdW-DF2": 0.5, "PBE0-D3(BJ)": 0.47, "r²SCAN": 0.48}, "the_step_across_that_top_in_r²SCAN+rVV10": {"gas's_move_Å": 5.3, "film's_largest_move_Å": 1.4, "smallest_ring_found_that_the_gas_passes_through": "Si₉O₉", "top_above_the_minima_on_its_two_sides,_at_the_relaxations'_settings_eV": [0.23, 0.47]}}, "cell 3": {"search": "The potential tried 72 windows and relaxed 34 hops among 54 sites, in 21,101 force calls. The path repeats after 12.3 Å. DFT was run at 5 of its 7 tops, and at 9 of rival paths.", "highest_top": {"energy_above_the_free_gas_eV": {"r²SCAN+rVV10": 0.25, "rev-vdW-DF2": 0.35, "PBE0-D3(BJ)": 0.27, "r²SCAN": 0.47}, "r²SCAN+rVV10": {"it_is": "a converged saddle", "zero-point_energy_above_the_free_gas's_eV": 0.01, "gas's_wavenumbers_per_cm": [70, 90], "nearest_contacts_Å": "Kr···H 2.72, Kr···H 2.79, Kr···H 2.85, Kr···H 2.94, Kr···H 3.01, Kr···H 3.11", "gas's_Bader_charge": 0.01, "from_its_centre_to_the_untouched_film's_nearest_atom_Å": 1.78, "film's_largest_move_Å": "H 1.53", "film's_strain_energy_eV": 0.29, "film's_bonds_changed": "none", "film's_atoms_within_4_Å_of_that_centre": "H -2.18 1.62 -0.15; H 1.08 -2.32 -1.12; H 0.31 -1.42 -2.44; H -2.52 -1.06 1.08; H 2.20 1.48 1.42; H 2.67 -0.22 1.59; H -1.96 1.58 -1.91; O -0.32 1.27 2.95; C 0.95 -2.27 -2.20; C 2.42 0.69 2.14; C -2.68 1.76 -1.11; Si 1.03 0.43 3.32; H 2.99 -0.23 -1.82; O 0.63 -1.16 3.44; H 1.47 -3.18 1.39; H 1.93 -2.10 -2.65"}}, "barrier_to_diffusion_eV": {"r²SCAN+rVV10": 0.5, "rev-vdW-DF2": 0.56, "PBE0-D3(BJ)": 0.52, "r²SCAN": 0.52}, "the_step_across_that_top_in_r²SCAN+rVV10": {"gas's_move_Å": 6.8, "film's_largest_move_Å": 2.0, "smallest_ring_found_that_the_gas_passes_through": "our search found none, but can miss a large one", "top_above_the_minima_on_its_two_sides,_at_the_relaxations'_settings_eV": [0.29, 0.5]}}, "cell 4": {"search": "The potential tried 73 windows and relaxed 16 hops among 38 sites, in 11,969 force calls. The path repeats after 12.3 Å. DFT was run at 3 of its 6 tops, and at 3 of rival paths. It found a dip beside the highest, and so searched on beyond that.", "highest_top": {"energy_above_the_free_gas_eV": {"r²SCAN+rVV10": 0.04, "rev-vdW-DF2": 0.12, "PBE0-D3(BJ)": 0.06, "r²SCAN": 0.27}, "r²SCAN+rVV10": {"it_is": "a converged saddle", "zero-point_energy_above_the_free_gas's_eV": 0.01, "gas's_wavenumbers_per_cm": [70, 80], "nearest_contacts_Å": "Kr···H 2.76, Kr···H 2.82, Kr···H 2.82, Kr···H 3.05, Kr···H 3.07, Kr···H 3.09", "gas's_Bader_charge": 0.01, "from_its_centre_to_the_untouched_film's_nearest_atom_Å": 1.93, "film's_largest_move_Å": "H 0.93", "film's_strain_energy_eV": 0.15, "film's_bonds_changed": "none", "film's_atoms_within_4_Å_of_that_centre": "H -1.47 0.61 -2.25; H 2.32 -1.06 -1.18; H 2.03 0.66 1.84; H -2.54 -1.69 0.08; H -0.23 2.79 1.25; H 1.35 -2.55 -1.10; O -2.26 -0.11 2.13; C 2.04 -1.97 -1.73; H 2.17 2.28 1.12; H -1.22 2.35 -2.17; O -3.14 1.38 0.14; C -1.95 1.58 -2.42; O -0.25 -1.09 -3.31; C 2.26 1.71 2.05; O -0.16 -1.00 3.45; H 1.49 2.07 2.75; Si -1.72 -1.27 3.09; Si -3.29 1.06 1.71; Si 1.33 -1.55 -3.36; H -1.26 3.77 0.20; O -1.82 -2.68 2.32; C -0.80 3.72 1.19"}}, "barrier_to_diffusion_eV": {"r²SCAN+rVV10": 0.27, "rev-vdW-DF2": 0.36, "PBE0-D3(BJ)": 0.31, "r²SCAN": 0.35}, "the_step_across_that_top_in_r²SCAN+rVV10": {"gas's_move_Å": 1.6, "film's_largest_move_Å": 1.7, "smallest_ring_found_that_the_gas_passes_through": "our search found none, but can miss a large one", "top_above_the_minima_on_its_two_sides,_at_the_relaxations'_settings_eV": [0.02, 0.14]}}, "cell 5": {"search": "The potential tried 73 windows and relaxed 38 hops among 58 sites, in 22,647 force calls. The path repeats after 16.9 Å. DFT was run at 3 of its 7 tops, and at 2 of rival paths.", "highest_top": {"energy_above_the_free_gas_eV": {"r²SCAN+rVV10": 0.35, "rev-vdW-DF2": 0.44, "PBE0-D3(BJ)": 0.36, "r²SCAN": 0.57}, "r²SCAN+rVV10": {"it_is": "a converged saddle", "zero-point_energy_above_the_free_gas's_eV": 0.01, "gas's_wavenumbers_per_cm": [60, 90], "nearest_contacts_Å": "Kr···H 2.74, Kr···H 2.84, Kr···H 2.88, Kr···H 2.89, Kr···H 2.99, Kr···H 3.08", "gas's_Bader_charge": 0.01, "from_its_centre_to_the_untouched_film's_nearest_atom_Å": 1.68, "film's_largest_move_Å": "H 1.46", "film's_strain_energy_eV": 0.43, "film's_bonds_changed": "none", "film's_atoms_within_4_Å_of_that_centre": "H -2.10 1.60 -0.73; H 1.35 1.66 -1.86; H -1.19 -2.62 0.04; H 2.83 0.07 0.59; H 2.31 -1.57 1.05; H -2.76 0.08 -1.36; H -2.56 -1.76 0.78; O 0.74 -0.21 3.19; C 2.90 -0.70 1.36; C -2.68 1.16 -1.54; C -1.97 -2.69 0.80; H 2.82 1.77 -0.87; C 2.44 1.66 -1.89; H 2.49 -1.70 -2.03; H 2.76 0.69 -2.28; O -0.90 0.43 -3.70; Si 2.35 -0.14 3.02"}}, "barrier_to_diffusion_eV": {"r²SCAN+rVV10": 0.62, "rev-vdW-DF2": 0.68, "PBE0-D3(BJ)": 0.59, "r²SCAN": 0.6}, "the_step_across_that_top_in_r²SCAN+rVV10": {"gas's_move_Å": 6.9, "film's_largest_move_Å": 2.2, "smallest_ring_found_that_the_gas_passes_through": "our search found none, but can miss a large one", "top_above_the_minima_on_its_two_sides,_at_the_relaxations'_settings_eV": [0.49, 0.62]}}}, "notes_on_the_results": {"doubts": ["In cell 3, r²SCAN+rVV10 confirmed no saddle at 1 of the path's tops, and slid well aside and below the proposal there, so the value may be too low."]}, "run_times": ["r²SCAN+rVV10 relaxation and vibrations of the free gas, in VASP (1 atoms): 47 s on 16 vCPUs (AMD EPYC).", "single points in r²SCAN+rVV10, then rev-vdW-DF2, then r²SCAN, then PBE0-D3(BJ), in VASP, 16 runs (1 to 145 atoms): 177 to 3,517 s each on 16 vCPUs (AMD EPYC, Intel Xeon).", "r²SCAN+rVV10 relaxation of the film alone, in VASP, 11 runs (144 atoms): 234 to 1,205 s each on 16 vCPUs (AMD EPYC, Intel Xeon).", "the search for sites and paths with the learned potential PET-MAD-S 1.6, 5 runs (145 atoms): 1,916 to 3,343 s each on 16 vCPUs (AMD EPYC, Intel Xeon).", "r²SCAN+rVV10 relaxation of the gas at a site, in VASP, 20 runs (145 atoms): 160 to 785 s each on 16 vCPUs (AMD EPYC, Intel Xeon).", "r²SCAN+rVV10 search for the saddle at a top, in VASP, 34 runs (145 atoms): 464 to 2,436 s each on 16 vCPUs (AMD EPYC, Intel Xeon).", "r²SCAN+rVV10 relaxations from both sides of the highest top, in VASP, 5 runs (145 atoms): 931 to 3,219 s each on 16 vCPUs (AMD EPYC, Intel Xeon).", "single points in r²SCAN+rVV10, in VASP, 10 runs (144 atoms): 261 to 1,289 s each on 16 vCPUs (AMD EPYC, Intel Xeon).", "r²SCAN+rVV10 vibrations of the gas in the held film, in VASP, 10 runs (145 atoms): 433 to 748 s each on 16 vCPUs (AMD EPYC, Intel Xeon).", "r²SCAN+rVV10 second search for a saddle, with the electrons converged to 1e-7 eV, in VASP, 4 runs (145 atoms): 603 to 1,184 s each on 16 vCPUs (Intel Xeon)."]}